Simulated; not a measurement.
{"material": "amorphous SiO₂/largely crystalline HfO₂ with an oxide layer of 75% Sn and 25% Mg", "family": "dipole layers between amorphous silica and largely crystalline hafnia", "design": {"dopant": "Sn", "codopant": "Mg", "share": 25}, "added_cations_1e14_per_cm2": {"Mg": 1.81, "Sn": 5.44}, "method": "Learned potentials made this structure. NEP89 quenched the two films, and PET-MAD relaxed them, and then, with every mass set to 25 u, melted the middle of the stack at 5000 K, held it at 3200 K for 4.5 ps, cooled it to 1400 K in 9 ps and then to 100 K, and relaxed it. r²SCAN at 500 eV (PAW, Γ point, dipole correction) then relaxed it for up to 12 steps, towards 0.12 eV/Å. Atoms tagged 0 stayed where the potentials put them, and those tagged 2 moved as one body. The undoped stacks' and crystalline oxides' values were calculated beforehand in the DFT code, with the same PAW files. A threshold shift is the vacuum step of a blank, which is the same stack with a layer of HfO₂, less this stack's.", "check_against_measurements": "This method missed its check: for six elements, differences between mean shifts were 0.32 V off, where 0.25 was allowed and predicting no change gives 0.44. That supports a large change's direction, and not its size. The other quantities are unchecked. No measured shift was compared for Sn.", "limits": "There is no silicon channel, gate metal or fixed charge, and the layer was put at the interface by hand. The potentials have no explicit long-range electrostatics. PET-MAD's energies favour large dipoles more than r²SCAN's do, so it probably exaggerates differences between layers. The slab's free faces can set its gap. The melt's height is fixed by an assumed volume for each oxide, which the added thickness mostly repeats.", "note": "This is one small glass. Its step scatters from glass to glass by 0.6 to 1.2 V, depending on the layer, so only the mean of many is a prediction. A state's shares are as the DFT code divides it among the atoms, and another division would give other shares.", "zero_of_the_shifts": "The blank only adds HfO₂ to HfO₂, which should shift nothing, yet its vacuum step lies 0.26 ± 0.05 V from that of the stack with no layer, for an unknown cause. So the zero of these shifts is unsure by about that much, and those from the blank were mostly more negative than the measured ones. This layer's mean shift is negative from the blank and positive from the stack with no layer, so the calculation doesn't show which way it moves a threshold.", "threshold_shift_of_all_cells_V": {"mean": -0.098, "standard_error": 0.077, "cells": 116, "mean_from_the_stack_with_no_layer": 0.179}, "r2SCAN": {"vacuum_step_hafnia_less_silica_eV": -0.936, "slab_gap_eV": 3.272, "highest_filled_state_shares": {"O": 0.95, "Si": 0.0, "Hf": 0.05, "Sn": 0.0, "Mg": 0.0}, "lowest_empty_state_shares": {"O": 0.6, "Si": 0.03, "Hf": 0.07, "Sn": 0.28, "Mg": 0.02}, "threshold_shift_V": -0.459, "largest_force_left_eV_per_angstrom": 0.082, "dopants": {"Mg": {"effective_coordination_number": 5.0, "oxygen_bond_angstrom": 2.059, "share_of_its_oxygens_on_Si": 0.18, "share_of_its_oxygens_on_Hf": 0.73}, "Sn": {"effective_coordination_number": 5.13, "oxygen_bond_angstrom": 2.035, "share_of_its_oxygens_on_Si": 0.32, "share_of_its_oxygens_on_Hf": 0.71}}, "Si_O_Si_bridges": 42, "oxygens_on_one_Si": 12, "O_O_bonds": 0}, "structure_from_the_learned_potentials": {"cell_angstrom": [10.5, 10.5, 29.0], "elements": "O O Si O Si O O O O O Si Si O O O O O O O Si O O Si O O O O O Si O O O O Si O Si O Si O O Si O O O Si O O O Si O Si Si Si Si Si O O O O O O O O O Si Si Si Si O Si O Si O O O Hf O O O O O O O Hf Hf O O O O O Hf Hf O O O O O O Hf Hf O O Hf O Hf O O Hf Hf O Hf Hf O O Hf O Hf O O Hf O O O O O O Hf O Hf O O Hf O O O Hf O Hf Hf O O Hf Hf O Sn Sn Sn Sn Sn O O Mg O O O O Mg O O O O O O Sn O O", "tags": "1110110010000111110001001100101010111010100110110100000000110000011111112122121211122221112122111121111112211221122212222121222211221112112221121111111111111111111111", "positions_angstrom": [[1.606, 3.386, 11.803], [10.124, 4.75, 9.36], [2.134, 0.524, 9.436], [2.556, 7.418, 8.677], [1.18, 1.839, 11.717], [7.942, 0.433, 12.723], [2.048, 0.667, 7.85], [3.734, 3.728, 5.916], [1.669, 9.523, 9.817], [0.396, 8.59, 7.633], [4.088, 7.032, 8.327], [5.14, 9.681, 6.798], [4.251, 5.845, 7.239], [2.248, 0.823, 12.32], [3.944, 9.672, 13.207], [10.404, 1.417, 12.603], [0.168, 7.312, 9.884], [9.356, 5.599, 11.646], [7.866, 5.01, 7.528], [4.957, 4.532, 6.601], [5.914, 10.472, 7.999], [8.13, 0.054, 9.361], [1.022, 4.642, 8.49], [4.654, 8.32, 7.537], [6.128, 1.664, 10.184], [6.468, 8.73, 10.129], [7.579, 8.41, 7.828], [7.849, 2.363, 8.267], [8.852, 1.692, 12.336], [9.134, 9.117, 5.756], [9.575, 0.351, 17.855], [1.551, 3.405, 7.578], [7.052, 4.195, 9.949], [1.189, 8.236, 8.981], [5.808, 10.419, 15.095], [9.564, 6.124, 10.113], [4.204, 8.467, 15.54], [7.139, 3.821, 8.347], [3.042, 5.497, 12.13], [9.204, 5.132, 5.384], [2.733, 4.313, 11.065], [6.347, 9.361, 5.722], [3.873, 10.435, 6.125], [2.184, 4.864, 9.626], [4.981, 9.216, 14.323], [7.524, 7.031, 5.641], [6.55, 6.458, 11.811], [1.055, 1.515, 10.132], [2.306, 0.413, 6.266], [3.639, 0.906, 9.911], [7.704, 5.474, 5.979], [7.001, 9.549, 8.823], [0.225, 5.644, 5.772], [2.143, 3.384, 6.037], [7.676, 8.526, 6.203], [5.615, 3.677, 7.818], [6.231, 4.824, 5.572], [2.024, 1.841, 5.533], [5.155, 6.638, 9.521], [8.646, 2.124, 10.797], [0.423, 7.21, 5.316], [0.58, 5.734, 7.366], [1.295, 9.807, 5.601], [1.266, 4.502, 5.208], [0.193, 8.676, 6.041], [3.001, 5.767, 13.76], [6.55, 7.106, 10.29], [7.657, 1.562, 9.655], [8.05, 6.672, 9.724], [4.638, 1.886, 10.745], [4.734, 1.513, 12.325], [3.584, 0.762, 13.189], [9.176, 6.94, 21.958], [10.07, 4.012, 15.631], [7.427, 9.693, 23.731], [5.679, 8.404, 23.352], [4.337, 10.418, 17.534], [2.181, 4.42, 21.768], [5.594, 8.343, 18.934], [3.931, 2.01, 23.79], [3.414, 2.983, 16.661], [3.425, 1.335, 14.656], [9.063, 8.122, 18.254], [9.183, 3.162, 23.356], [0.428, 0.576, 22.257], [5.685, 4.412, 21.771], [0.432, 2.01, 23.785], [8.527, 1.31, 15.477], [6.758, 7.532, 16.066], [8.907, 2.767, 18.627], [9.177, 8.405, 23.35], [0.452, 7.014, 18.44], [3.924, 9.694, 23.726], [7.428, 7.253, 23.778], [3.868, 0.121, 20.191], [1.975, 0.648, 18.335], [3.814, 5.995, 20.138], [6.996, 10.204, 17.594], [7.428, 5.821, 22.251], [7.723, 1.534, 17.443], [7.539, 0.183, 20.119], [8.258, 5.881, 15.01], [5.651, 10.44, 19.271], [0.968, 2.025, 16.559], [2.169, 9.631, 19.586], [3.926, 7.255, 23.778], [3.928, 4.45, 23.723], [2.374, 4.54, 19.638], [2.148, 8.129, 15.914], [0.424, 9.696, 23.722], [3.927, 5.823, 22.251], [9.219, 9.635, 19.569], [5.466, 5.343, 17.947], [7.433, 2.008, 23.792], [3.929, 0.576, 22.264], [0.43, 4.451, 23.719], [6.383, 6.516, 14.185], [5.682, 9.663, 21.773], [2.179, 6.943, 21.954], [5.683, 3.158, 23.358], [2.181, 1.69, 21.969], [2.181, 7.082, 14.227], [5.678, 6.937, 21.961], [2.245, 8.148, 18.056], [2.176, 9.666, 21.768], [9.181, 4.415, 21.768], [2.182, 3.162, 23.354], [5.682, 1.687, 21.976], [5.049, 3.439, 17.716], [4.052, 3.409, 10.707], [9.179, 1.691, 21.972], [7.43, 0.574, 22.265], [0.405, 5.756, 20.09], [7.488, 5.679, 20.087], [6.906, 3.214, 16.444], [2.178, 8.407, 23.347], [6.75, 4.581, 13.581], [5.669, 6.46, 19.506], [0.428, 5.825, 22.246], [7.433, 4.449, 23.726], [9.173, 9.666, 21.771], [9.212, 4.578, 19.543], [8.257, 3.825, 15.015], [0.429, 7.255, 23.773], [8.742, 7.313, 16.376], [0.317, 1.782, 18.571], [7.663, 10.178, 14.5], [7.633, 4.632, 11.791], [1.494, 3.967, 16.131], [0.318, 7.323, 16.381], [6.282, 8.493, 13.617], [5.616, 8.91, 16.933], [1.61, 9.994, 15.757], [0.456, 8.471, 19.862], [0.332, 0.426, 20.142], [6.044, 1.927, 18.594], [10.269, 0.232, 15.92], [9.103, 9.099, 15.278], [3.78, 3.331, 19.259], [1.781, 5.223, 17.732], [2.335, 4.468, 14.462], [4.53, 5.991, 14.287], [0.677, 3.379, 19.598], [2.93, 0.954, 16.537], [9.354, 5.668, 17.919], [8.532, 3.097, 13.074]]}, "structure_after_r2SCAN": {"cell_angstrom": [10.5, 10.5, 29.0], "elements": "O O Si O Si O O O O O Si Si O O O O O O O Si O O Si O O O O O Si O O O O Si O Si O Si O O Si O O O Si O O O Si O Si Si Si Si Si O O O O O O O O O Si Si Si Si O Si O Si O O O Hf O O O O O O O Hf Hf O O O O O Hf Hf O O O O O O Hf Hf O O Hf O Hf O O Hf Hf O Hf Hf O O Hf O Hf O O Hf O O O O O O Hf O Hf O O Hf O O O Hf O Hf Hf O O Hf Hf O Sn Sn Sn Sn Sn O O Mg O O O O Mg O O O O O O Sn O O", "tags": "1110110010000111110001001100101010111010100110110100000000110000011111112122121211122221112122111121111112211221122212222121222211221112112221121111111111111111111111", "positions_angstrom": [[1.665, 3.425, 11.749], [10.131, 4.744, 9.372], [2.13, 0.53, 9.433], [2.556, 7.418, 8.677], [1.192, 1.895, 11.67], [8.012, 0.423, 12.669], [2.048, 0.667, 7.85], [3.734, 3.728, 5.916], [1.656, 9.531, 9.817], [0.396, 8.59, 7.633], [4.088, 7.032, 8.327], [5.14, 9.681, 6.798], [4.251, 5.845, 7.239], [2.24, 0.84, 12.238], [3.936, 9.705, 13.094], [10.43, 1.542, 12.602], [0.174, 7.307, 9.885], [9.34, 5.606, 11.646], [7.866, 5.01, 7.528], [4.957, 4.532, 6.601], [5.914, 10.472, 7.999], [8.145, 0.04, 9.346], [1.022, 4.642, 8.49], [4.654, 8.32, 7.537], [6.15, 1.647, 10.166], [6.467, 8.742, 10.128], [7.579, 8.41, 7.828], [7.849, 2.363, 8.267], [8.87, 1.718, 12.296], [9.134, 9.117, 5.756], [9.573, 0.44, 17.747], [1.551, 3.405, 7.578], [7.049, 4.19, 9.946], [1.189, 8.236, 8.981], [5.77, 10.502, 14.955], [9.568, 6.125, 10.113], [4.196, 8.527, 15.435], [7.139, 3.821, 8.347], [3.116, 5.53, 12.056], [9.204, 5.132, 5.384], [2.788, 4.344, 11.006], [6.347, 9.361, 5.722], [3.873, 10.435, 6.125], [2.204, 4.899, 9.588], [4.975, 9.26, 14.213], [7.524, 7.031, 5.641], [6.552, 6.485, 11.795], [1.046, 1.546, 10.093], [2.306, 0.413, 6.266], [3.643, 0.911, 9.884], [7.704, 5.474, 5.979], [7.001, 9.549, 8.823], [0.225, 5.644, 5.772], [2.143, 3.384, 6.037], [7.676, 8.526, 6.203], [5.615, 3.677, 7.818], [6.231, 4.824, 5.572], [2.024, 1.841, 5.533], [5.16, 6.647, 9.516], [8.692, 2.114, 10.749], [0.423, 7.21, 5.316], [0.58, 5.734, 7.366], [1.295, 9.807, 5.601], [1.266, 4.502, 5.208], [0.193, 8.676, 6.041], [3.011, 5.822, 13.676], [6.552, 7.121, 10.275], [7.678, 1.547, 9.64], [8.054, 6.677, 9.717], [4.652, 1.902, 10.69], [4.728, 1.565, 12.275], [3.575, 0.79, 13.105], [9.198, 7.068, 21.823], [10.067, 4.052, 15.521], [7.449, 9.82, 23.597], [5.701, 8.531, 23.217], [4.309, 10.446, 17.444], [2.203, 4.548, 21.634], [5.604, 8.4, 18.836], [3.952, 2.138, 23.656], [3.405, 3.045, 16.544], [3.4, 1.377, 14.561], [9.087, 8.225, 18.147], [9.205, 3.289, 23.221], [0.45, 0.704, 22.123], [5.706, 4.539, 21.637], [0.454, 2.138, 23.65], [8.5, 1.376, 15.392], [6.758, 7.604, 15.988], [8.901, 2.866, 18.532], [9.199, 8.532, 23.216], [0.469, 7.125, 18.32], [3.946, 9.822, 23.591], [7.45, 7.38, 23.644], [3.883, 0.236, 20.064], [1.968, 0.74, 18.22], [3.821, 6.094, 20.007], [6.978, 10.269, 17.458], [7.45, 5.948, 22.117], [7.708, 1.603, 17.373], [7.566, 0.301, 19.971], [8.244, 5.929, 14.944], [5.664, 10.492, 19.17], [0.957, 2.097, 16.449], [2.213, 9.729, 19.452], [3.948, 7.382, 23.643], [3.95, 4.577, 23.589], [2.39, 4.643, 19.512], [2.138, 8.195, 15.782], [0.446, 9.823, 23.588], [3.949, 5.951, 22.117], [9.251, 9.734, 19.466], [5.482, 5.396, 17.824], [7.454, 2.136, 23.658], [3.951, 0.704, 22.129], [0.452, 4.578, 23.585], [6.373, 6.57, 14.131], [5.704, 9.79, 21.639], [2.201, 7.07, 21.819], [5.705, 3.286, 23.224], [2.203, 1.818, 21.835], [2.182, 7.145, 14.094], [5.7, 7.064, 21.827], [2.26, 8.233, 17.912], [2.198, 9.794, 21.633], [9.203, 4.543, 21.634], [2.203, 3.29, 23.219], [5.704, 1.815, 21.842], [5.04, 3.496, 17.599], [4.091, 3.433, 10.619], [9.201, 1.818, 21.837], [7.452, 0.701, 22.13], [0.419, 5.868, 19.954], [7.515, 5.787, 19.956], [6.898, 3.271, 16.372], [2.199, 8.534, 23.213], [6.725, 4.623, 13.548], [5.684, 6.514, 19.381], [0.45, 5.953, 22.112], [7.455, 4.576, 23.592], [9.194, 9.793, 21.637], [9.229, 4.677, 19.424], [8.245, 3.871, 14.948], [0.451, 7.382, 23.639], [8.742, 7.365, 16.298], [0.314, 1.878, 18.446], [7.641, 10.225, 14.451], [7.613, 4.658, 11.768], [1.488, 4.037, 16.031], [0.314, 7.398, 16.255], [6.284, 8.537, 13.532], [5.588, 8.964, 16.839], [1.595, 10.056, 15.642], [0.495, 8.59, 19.734], [0.346, 0.544, 20.019], [6.012, 1.977, 18.481], [10.256, 0.298, 15.81], [9.088, 9.15, 15.193], [3.78, 3.42, 19.147], [1.804, 5.323, 17.601], [2.326, 4.529, 14.364], [4.521, 6.046, 14.257], [0.689, 3.488, 19.446], [2.926, 1.01, 16.435], [9.365, 5.765, 17.791], [8.462, 3.114, 13.007]]}, "run_times": ["melt and quench of 2 cells with the learned potential PET-MAD, 64 runs (166 atoms): 2,126 to 6,181 s each on 4 vCPUs (AMD EPYC, Intel Xeon).", "r²SCAN relaxation, 127 runs (166 atoms): 137 to 1,280 s each on 16 vCPUs (AMD EPYC, Intel Xeon).", "HSE06 single point, 4 runs (166 atoms): 487 to 764 s each on 16 vCPUs (AMD EPYC, Intel Xeon)."]}